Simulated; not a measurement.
{"formula": "Cu2MgSiSe4", "space_group": "I-42m", "property": "infrared spectrum", "method": {"name": "r²SCAN, from the harmonic vibrations at Γ and the Born charges", "program": "dft", "known_error": "In our tests of r²SCAN on 200 measured infrared and Raman lines of 41 crystals, half of the frequencies were within 1.6% and nine in ten within 7%, soft ones worst, but no intensity was compared with a measurement."}, "notes": ["By symmetry, the optical modes are 2A1 + 2B1, seen in Raman spectra alone; 4B2 + 6E, seen in both Raman and infrared spectra; and A2, seen in neither.", "Only a few kinds of bond are examined in naming a mode's motion, so it may also stretch others.", "The lines are at their harmonic, transverse frequencies. Stability away from Γ wasn't calculated. Intensities are areas, averaged over directions and for a mole of the formula as it's written. A relative one has the largest as 100, and is null where symmetry forbids the line. Brackets give the direction of the field that is absorbed. Only the main shares of the kinetic energy are given.", "The remaining notes are on the crystal's structure and ground state.", "r²SCAN puts Cu's and Ag's filled d levels too high, so such a compound's gap is typically 0.6 to 1.1 eV too narrow, and can close."], "caution": "Some of these results are doubtful; see the notes after them.", "structure": {"cell": {"a": 5.681, "c": 10.869}, "sites": [["Cu", "4d", 0, 0.5, 0.25], ["Mg", "2a", 0, 0, 0], ["Si", "2b", 0, 0, 0.5], ["Se", "8i", 0.228, 0.228, 0.3718]], "relaxed_in": "r²SCAN", "starting_structure": "a calculated one from the Open Quantum Materials Database"}, "values": {"infrared_active_lines": 10, "strongest_line_cm-1": 268, "its_intensity_km_per_mol": 614, "total_intensity_km_per_mol": 1814, "highest_polar_longitudinal_frequency_cm-1": 431, "lines": [{"frequency_cm-1": 62, "symmetry": "E (⊥ c)", "relative_intensity": 0, "raman_active": true, "kinetic_energy": "Se 56%, Cu 30%"}, {"frequency_cm-1": 69, "symmetry": "B1", "relative_intensity": null, "raman_active": true, "kinetic_energy": "Cu 76%, Se 24%"}, {"frequency_cm-1": 99, "symmetry": "E (⊥ c)", "relative_intensity": 0, "raman_active": true, "kinetic_energy": "Cu 61%, Se 33%"}, {"frequency_cm-1": 118, "symmetry": "B2 (∥ c)", "relative_intensity": 0, "raman_active": true, "kinetic_energy": "Se 58%, Mg 28%"}, {"frequency_cm-1": 147, "symmetry": "B2 (∥ c)", "relative_intensity": 7, "raman_active": true, "kinetic_energy": "Cu 68%, Se 28%", "motion": "stretches Cu–Se"}, {"frequency_cm-1": 172, "symmetry": "E (⊥ c)", "relative_intensity": 4, "raman_active": true, "kinetic_energy": "Cu 48%, Se 47%", "motion": "stretches Cu–Se"}, {"frequency_cm-1": 172, "symmetry": "A2", "relative_intensity": null, "raman_active": false, "kinetic_energy": "Se 100%", "motion": "stretches Cu–Se"}, {"frequency_cm-1": 175, "symmetry": "A1", "relative_intensity": null, "raman_active": true, "kinetic_energy": "Se 100%"}, {"frequency_cm-1": 194, "symmetry": "E (⊥ c)", "relative_intensity": 13, "raman_active": true, "kinetic_energy": "Se 64%, Cu 35%", "motion": "stretches Cu–Se"}, {"frequency_cm-1": 207, "symmetry": "B1", "relative_intensity": null, "raman_active": true, "kinetic_energy": "Se 76%, Cu 24%", "motion": "stretches Cu–Se"}, {"frequency_cm-1": 214, "symmetry": "A1", "relative_intensity": null, "raman_active": true, "kinetic_energy": "Se 100%"}, {"frequency_cm-1": 268, "symmetry": "E (⊥ c)", "relative_intensity": 100, "raman_active": true, "kinetic_energy": "Mg 80%, Se 20%"}, {"frequency_cm-1": 273, "symmetry": "B2 (∥ c)", "relative_intensity": 9, "raman_active": true, "kinetic_energy": "Mg 64%, Se 36%"}, {"frequency_cm-1": 383, "symmetry": "E (⊥ c)", "relative_intensity": 77, "raman_active": true, "kinetic_energy": "Si 83%, Se 16%", "motion": "stretches Si–Se"}, {"frequency_cm-1": 408, "symmetry": "B2 (∥ c)", "relative_intensity": 83, "raman_active": true, "kinetic_energy": "Si 83%", "motion": "stretches Si–Se"}]}, "ground_state": {"method": "r²SCAN", "program": "dft", "energy_above_hull_meV_per_atom": 15, "magnetic_order": "none"}, "notes_on_the_results": {"notes": ["The second strongest line, at 408 cm⁻¹, is 83% as strong as the strongest, so a small error could make them change places.", "The Born charges, as means over directions and each element's atoms, are 0.83 for Cu, 2.14 for Mg, 2.68 for Si and −1.62 for Se. A line's dipole needn't follow from the mean Born charges, since their principal values run from −2.29 to −1.10 for Se."]}, "run_times": {"this_property": ["r²SCAN DFPT Γ-point phonons, permittivity and Born charges with their ground state (8 atoms, 147 k-points, further k-points of its own for the field's response): 39 s on 16 vCPUs (AMD EPYC)."]}}